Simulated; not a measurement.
{"formula": "TlBa2Cr2F11", "space_group": "I4/mmm", "property": "electric field gradients and quadrupole couplings", "method": {"name": "r²SCAN+U (U = 1 eV on Cr)", "program": "dft", "known_error": "In our tests on 74 crystals, none a known magnet or with a U, 83 quadrupole couplings lay typically 10% from the measured ones, but small ones can be far off, and in four salts with nearly degenerate d orbitals Fe's Mössbauer splittings were mostly 1.6 to 3 times too large."}, "notes": ["The gradients are for atoms at rest. Vzz is the tensor's principal value of largest size. A coupling is the size of eQVzz/h, for the isotope's tabulated quadrupole moment Q (Stone, IAEA, INDC(NDS)-0833, 2021). A site's number counts its element's sites in the structure's order.", "Spin–orbit coupling is left out, which can move the gradients at and beside Tl. In our tests it moved some heavy elements' by next to nothing, and Bi's in Bi₂Se₃ by over half.", "We haven't compared a gradient at Tl with measurement, so the known error doesn't cover it.", "The gradients are those of the magnetic state, whose order, uneven filling of the orbitals or slight distortion can give a site a gradient or an asymmetry that the structure's symmetry forbids. Where it makes a site's atoms differ, the largest is given. An NQR line leaves out the hyperfine field of that order, which would split it.", "The remaining notes are on the crystal's structure and ground state.", "In our tests on five chlorides and bromides, the gap in r²SCAN with a U was up to 1.5 eV too narrow. We have tested no fluoride, whose gap may be several eV too narrow.", "r²SCAN+U can choose the wrong magnetic order, or give one to a crystal that really has none."], "structure": {"cell": {"a": 5.916, "c": 15.27}, "sites": [["Tl", "2a", 0, 0, 0], ["Ba", "4d", 0, 0.5, 0.25], ["Cr", "4e", 0, 0, 0.376], ["F", "2b", 0, 0, 0.5], ["F", "4e", 0, 0, 0.2513], ["F", "16m", 0.228, 0.228, 0.3682]], "relaxed_in": "r²SCAN+U (U = 1 eV on Cr)", "starting_structure": "a calculated one, made by putting other elements into a structure from the Materials Project or the Crystallography Open Database and relaxing it with the learned potential PET-OMat"}, "values": {"sites": {"Tl": {"Vzz_1e21_V_per_m2": -3.19, "asymmetry": 0.0}, "Ba": {"Vzz_1e21_V_per_m2": -3.13, "asymmetry": 0.0, "Vzz_axis": "along c", "isotope": "137Ba", "quadrupole_coupling_size_MHz": 17.8, "highest_NQR_line_MHz": 8.92}, "Cr": {"Vzz_1e21_V_per_m2": 0.67, "asymmetry": 0.0, "isotope": "53Cr", "quadrupole_coupling_size_MHz": 2.44, "highest_NQR_line_MHz": 1.22}, "F1": {"Vzz_1e21_V_per_m2": 12.8, "asymmetry": 0.0}, "F2": {"Vzz_1e21_V_per_m2": 6.09, "asymmetry": 0.0}, "F3": {"Vzz_1e21_V_per_m2": 6.74, "asymmetry": 0.03}}}, "ground_state": {"method": "r²SCAN+U", "program": "dft", "energy_above_hull_meV_per_atom": 10, "magnetic_order": "antiferromagnetic"}, "run_times": {"this_property": ["r²SCAN+U single point with electric field gradients (16 atoms, 147 k-points, spin-polarised): 74 s on 4 vCPUs (Intel Xeon)."]}}